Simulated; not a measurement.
{"formula": "CaPdPtGe2", "space_group": "P4/nmm", "property": "surface energy and work function", "of": {"face": "(1 0 1)", "termination": "half a plane of Ca, with PdGe at 0.98 Å beneath it as cut"}, "method": {"name": "r²SCAN on a slab", "program": "dft", "known_error": "In our r²SCAN tests, work functions were 0.2 eV too low on average and up to 0.7 (37 faces of 16 crystals), and five elements' mean surface energies within 21% of measurement; compounds' are untested."}, "notes": ["The surface stress is rough: in our test on one face of a metal, it went from 0.8 to 1.9 N/m with the mesh and the thickness.", "The cut leaves half of one plane on each side, and a face that ends in a whole plane can have very different values.", "The cut breaks 12.7 Ca–Ge (3.29 to 3.30 Å), 12.7 Ca–Pd (3.34 Å), 8.5 Ca–Pt (3.29 Å), 4.2 Pd–Ge (2.52 Å), 4.2 Pd–Pd (3.06 Å) and 4.2 Pt–Ge (2.51 Å) bonds per nm², for the two new faces together.", "The slab is bare and stoichiometric. A learned potential (PET-OMat) chose its cut and starting positions, from which r²SCAN relaxed it. A reconstruction may have been missed, and no other thickness was tried.", "The values leave out spin–orbit coupling."], "structure": {"origin_choice": 2, "cell": {"a": 4.323, "c": 10.055}, "sites": [["Ca", "2c", 0.25, 0.25, 0.2529], ["Pd", "2a", 0.75, 0.25, 0], ["Pt", "2c", 0.25, 0.25, 0.6267], ["Ge", "2b", 0.75, 0.25, 0.5], ["Ge", "2c", 0.25, 0.25, 0.8718]], "relaxed_in": "r²SCAN", "starting_structure": "a guess, made by putting other elements into another crystal's structure, and relaxing or resizing it with learned potentials", "slab": {"atoms": 30, "thickness_A": 11.9, "surface_cell": {"a": 4.32, "b": 10.94, "gamma": 90.0}}}, "values": {"surface_energy_J_per_m2": 1.01, "work_function_eV": 3.29, "tensile_surface_stress_averaged_over_directions_N_per_m": 0.9, "outer_atoms_move_out_from_slab_middle_A": {"Ca": -0.33}}, "ground_state": {"method": "r²SCAN", "program": "dft", "energy_above_hull_meV_per_atom": 0, "magnetic_order": "none"}, "notes_on_the_results": {"notes": ["Another cut of this face gives 1.04 J/m², as the mean of its two sides."]}, "run_times": {"this_property": ["The learned potential PET-OMat, first guess at the structure, which DFT may not use (10 atoms): 10 s on 4 vCPUs (AMD EPYC).", "The learned potential PET-OMat, screening and relaxations of candidate slabs, 4 runs (at most 112 atoms): from 32 s (1 face) to 5.3 min (13 faces) on 16 vCPUs, summing to 7.7 min.", "r²SCAN relaxation in a fixed cell, 4 runs (cell with vacuum): from 25 s (20 atoms, 81 k-points, 4 steps) to 55 s (30 atoms, 36 k-points, 5 steps) on 16 vCPUs, summing to 2.8 min.", "r²SCAN single point, 7 runs: from 13 s (10 atoms, 1,183 k-points) to 88 s (30 atoms, 65 k-points, cell with vacuum) on 16 vCPUs (Intel Xeon), summing to 5.6 min.", "Together these used 4.3 vCPU-hours.", "These runs were for 4 cuts of its faces together."]}}